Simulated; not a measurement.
{"material": "amorphous Ti₀.₈Ta₀.₂O₂.₁ on GaN", "family": "amorphous insulators on GaN and silicon carbide", "design": {"channel": "GaN", "host": "Ti", "guest": "Ta", "share": 0.2, "nitrogen": 0}, "what": "one periodic stack of amorphous Ti₀.₈Ta₀.₂O₂.₁ and GaN(0001), with two interfaces", "formula": "Ga120Ta6Ti24H18N120O72", "method": "Quenched from the melt with the learned potential PET-MAD, and partly relaxed in r²SCAN with the channel's inner planes held. The barriers use this stack's line-up, HSE06 edges for the channel, and dielectric-dependent PBE0 edges for the vibrating glass. The channel is two mirrored halves, whose backs are capped with hydrogen and face each other across a gap.", "check_against_measurements": {"summary": "Barriers for holes were compared with 18 photoemission values from three groups, mostly of simple oxides on GaN. A change of insulator within one group's values was 0.63 eV off, against 1.03 eV for predicting no change, but among the metal oxides alone it was hardly better than predicting no change. Barriers for electrons failed the same check (1.6 eV off, no better than no change), and oxynitrides, the interface's own dipole and the other properties are unchecked.", "properties": {"barrier for holes": {"bar": "missed, with an error in a change of 0.63 eV, where 0.5 was allowed and predicting no change gives 1.03", "least_change_taken_as_resolved": "0.65 eV"}}, "failed": {"barrier for electrons": "an error in a change of 1.63 eV, against a bar of 0.50 and 1.60 for predicting no change"}}, "known_limit": "Against 12 measured cases on GaN and SiC, ten of this method's conduction edges were within about 0.8 eV, as often high as low. MgO's was about 3 eV too low, and that of an oxide of Al and Ti 1.5 eV too high. So a change in the barrier for electrons between insulators was no better than predicting none.", "caveats": ["By our own rule, a cell is partly crystallised if its cations' strongest Bragg peak is over half a perfect crystal's. Glassy ones have 0.15 to 0.4 of it, and some lie between.", "The hybrid's gaps of these glasses can miss those of real films by about 2 eV either way. Silica's is 9.9 eV against a measured 8.9 (Afanas'ev and Stesmans, 2000), and MgO's barriers on GaN are 2.3 eV for holes and 0.1 for electrons, against a measured 1.2 and 2.8 (Supardan and colleagues, 2019)."], "against_photoemission": "This very pair wasn't compared. In the check's TiO₂ on GaN, the insulator's conduction edge over the channel's valence edge is 0.53 eV above one group's measured value, and the barrier for holes is 0.34 eV above one group's measured value. This design may miss by another amount.", "quench_ps": 14.1, "partly_crystallised": false, "strongest_bragg_peak_of_the_cations": 0.356, "barriers_ev": {"electrons": 0.623, "holes": 1.089}, "r2scan_gap_at_one_k_point_ev": 1.94, "largest_force_left_ev_angstrom": 0.049, "structure_from_learned_potential": {"lattice_angstrom": [[9.567, 5.524, 0.0], [-9.567, 5.524, 0.0], [0.0, 0.0, 43.207]], "sites_fractional": [["Ga", 0.0042, 0.4983, 0.6525], ["Ga", 0.1705, 0.8357, 0.6487], ["Ga", 0.0045, 0.0052, 0.6511], ["Ga", 0.1723, 0.3308, 0.6451], ["Ga", 0.3298, 0.6629, 0.6495], ["Ga", 0.336, 0.1661, 0.6453], ["Ga", 0.5027, 0.5077, 0.6475], ["Ga", 0.6775, 0.8366, 0.6501], ["Ga", 0.4992, 0.0002, 0.6473], ["Ga", 0.6651, 0.3374, 0.6462], ["Ga", 0.8387, 0.6642, 0.6527], ["Ga", 0.8322, 0.1737, 0.6489], ["N", 0.1645, 0.6651, 0.635], ["N", 0.3349, 0.9986, 0.6319], ["N", 0.1662, 0.161, 0.6323], ["N", 0.3353, 0.5026, 0.6321], ["N", 0.5037, 0.8309, 0.6369], ["N", 0.499, 0.3392, 0.6332], ["N", 0.6768, 0.6702, 0.6349], ["N", 0.8379, 0.0075, 0.6357], ["N", 0.6655, 0.1685, 0.633], ["N", 0.8392, 0.5005, 0.6353], ["N", 1.0, 0.835, 0.6369], ["N", 0.0038, 0.334, 0.6349], ["Ga", 0.1658, 0.6658, 0.5898], ["Ga", 0.3332, 0.9992, 0.588], ["Ga", 0.1658, 0.165, 0.5881], ["Ga", 0.334, 0.5008, 0.5881], ["Ga", 0.5005, 0.8323, 0.59], ["Ga", 0.4997, 0.3344, 0.5883], ["Ga", 0.669, 0.6674, 0.5896], ["Ga", 0.8345, 0.0013, 0.5899], ["Ga", 0.6666, 0.1667, 0.5885], ["Ga", 0.8354, 0.5012, 0.5899], ["Ga", 0.9996, 0.8335, 0.5905], ["Ga", 0.0001, 0.3341, 0.5894], ["N", 0.0, 0.5, 0.5745], ["N", 0.1667, 0.8333, 0.5745], ["N", 0.0, 0.0, 0.5745], ["N", 0.1667, 0.3333, 0.5745], ["N", 0.3333, 0.6667, 0.5745], ["N", 0.3333, 0.1667, 0.5745], ["N", 0.5, 0.5, 0.5745], ["N", 0.6667, 0.8333, 0.5745], ["N", 0.5, 0.0, 0.5745], ["N", 0.6667, 0.3333, 0.5745], ["N", 0.8333, 0.6667, 0.5745], ["N", 0.8333, 0.1667, 0.5745], ["Ga", 0.0, 0.5, 0.5292], ["Ga", 0.1667, 0.8333, 0.5292], ["Ga", 0.0, 0.0, 0.5292], ["Ga", 0.1667, 0.3333, 0.5292], ["Ga", 0.3333, 0.6667, 0.5292], ["Ga", 0.3333, 0.1667, 0.5292], ["Ga", 0.5, 0.5, 0.5292], ["Ga", 0.6667, 0.8333, 0.5292], ["Ga", 0.5, 0.0, 0.5292], ["Ga", 0.6667, 0.3333, 0.5292], ["Ga", 0.8333, 0.6667, 0.5292], ["Ga", 0.8333, 0.1667, 0.5292], ["N", 0.1667, 0.6667, 0.5143], ["N", 0.3333, 1.0, 0.5143], ["N", 0.1667, 0.1667, 0.5143], ["N", 0.3333, 0.5, 0.5143], ["N", 0.5, 0.8333, 0.5143], ["N", 0.5, 0.3333, 0.5143], ["N", 0.6667, 0.6667, 0.5143], ["N", 0.8333, 1.0, 0.5143], ["N", 0.6667, 0.1667, 0.5143], ["N", 0.8333, 0.5, 0.5143], ["N", 0.0, 0.8333, 0.5143], ["N", 1.0, 0.3333, 0.5143], ["Ga", 0.1667, 0.6667, 0.4691], ["Ga", 0.3333, 1.0, 0.4691], ["Ga", 0.1667, 0.1667, 0.4691], ["Ga", 0.3333, 0.5, 0.4691], ["Ga", 0.5, 0.8333, 0.4691], ["Ga", 0.5, 0.3333, 0.4691], ["Ga", 0.6667, 0.6667, 0.4691], ["Ga", 0.8333, 1.0, 0.4691], ["Ga", 0.6667, 0.1667, 0.4691], ["Ga", 0.8333, 0.5, 0.4691], ["Ga", 0.0, 0.8333, 0.4691], ["Ga", 1.0, 0.3333, 0.4691], ["N", 0.0, 0.5, 0.4542], ["N", 0.1667, 0.8333, 0.4542], ["N", 0.0, 0.0, 0.4542], ["N", 0.1667, 0.3333, 0.4542], ["N", 0.3333, 0.6667, 0.4542], ["N", 0.3333, 0.1667, 0.4542], ["N", 0.5, 0.5, 0.4542], ["N", 0.6667, 0.8333, 0.4542], ["N", 0.5, 0.0, 0.4542], ["N", 0.6667, 0.3333, 0.4542], ["N", 0.8333, 0.6667, 0.4542], ["N", 0.8333, 0.1667, 0.4542], ["Ga", 0.0, 0.5, 0.4089], ["Ga", 0.1667, 0.8333, 0.4089], ["Ga", 0.0, 0.0, 0.4089], ["Ga", 0.1667, 0.3333, 0.4089], ["Ga", 0.3333, 0.6667, 0.4089], ["Ga", 0.3333, 0.1667, 0.4089], ["Ga", 0.5, 0.5, 0.4089], ["Ga", 0.6667, 0.8333, 0.4089], ["Ga", 0.5, 0.0, 0.4089], ["Ga", 0.6667, 0.3333, 0.4089], ["Ga", 0.8333, 0.6667, 0.4089], ["Ga", 0.8333, 0.1667, 0.4089], ["N", 0.1667, 0.6667, 0.3941], ["N", 0.3333, 1.0, 0.3941], ["N", 0.1667, 0.1667, 0.3941], ["N", 0.3333, 0.5, 0.3941], ["N", 0.5, 0.8333, 0.3941], ["N", 0.5, 0.3333, 0.3941], ["N", 0.6667, 0.6667, 0.3941], ["N", 0.8333, 1.0, 0.3941], ["N", 0.6667, 0.1667, 0.3941], ["N", 0.8333, 0.5, 0.3941], ["N", 0.0, 0.8333, 0.3941], ["N", 1.0, 0.3333, 0.3941], ["H", 0.3333, 1.0, 0.3705], ["H", 0.1667, 0.1667, 0.3705], ["H", 0.3333, 0.5, 0.3705], ["H", 0.5, 0.8333, 0.3705], ["H", 0.6667, 0.6667, 0.3705], ["H", 0.6667, 0.1667, 0.3705], ["H", 0.8333, 0.5, 0.3705], ["H", 0.0, 0.8333, 0.3705], ["H", 1.0, 0.3333, 0.3705], ["Ga", 0.9944, 0.4992, 0.9985], ["Ga", 0.1612, 0.8287, 0.9985], ["Ga", 0.995, 0.0002, 0.9982], ["Ga", 0.1618, 0.3311, 0.9993], ["Ga", 0.33, 0.6655, 0.9998], ["Ga", 0.3335, 0.1635, 0.0012], ["Ga", 0.4975, 0.4996, 0.0013], ["Ga", 0.6651, 0.83, 0.001], ["Ga", 0.4979, 0.9949, 0.0015], ["Ga", 0.6625, 0.3303, 0.0017], ["Ga", 0.8301, 0.666, 0.9997], ["Ga", 0.8305, 0.1669, 0.0007], ["N", 0.1608, 0.663, 0.0146], ["N", 0.3286, 0.9947, 0.0147], ["N", 0.1645, 0.1639, 0.0141], ["N", 0.3279, 0.4984, 0.0148], ["N", 0.4985, 0.8297, 0.0153], ["N", 0.4973, 0.3315, 0.016], ["N", 0.6643, 0.6626, 0.0158], ["N", 0.8309, 0.0008, 0.0151], ["N", 0.6631, 0.1626, 0.0159], ["N", 0.8294, 0.4992, 0.0149], ["N", 0.9981, 0.8353, 0.014], ["N", 0.9986, 0.3351, 0.0144], ["Ga", 0.1656, 0.666, 0.0595], ["Ga", 0.3322, 0.9989, 0.0599], ["Ga", 0.166, 0.1661, 0.0595], ["Ga", 0.3323, 0.4998, 0.0598], ["Ga", 0.5, 0.8326, 0.0602], ["Ga", 0.4999, 0.3333, 0.0605], ["Ga", 0.6668, 0.6659, 0.0604], ["Ga", 0.8335, 0.0003, 0.0599], ["Ga", 0.6665, 0.166, 0.0605], ["Ga", 0.8334, 0.5004, 0.0599], ["Ga", 0.0002, 0.8341, 0.0593], ["Ga", 0.0004, 0.3343, 0.0597], ["N", 0.0, 0.5, 0.0749], ["N", 0.1667, 0.8333, 0.0749], ["N", 0.0, 0.0, 0.0749], ["N", 0.1667, 0.3333, 0.0749], ["N", 0.3333, 0.6667, 0.0749], ["N", 0.3333, 0.1667, 0.0749], ["N", 0.5, 0.5, 0.0749], ["N", 0.6667, 0.8333, 0.0749], ["N", 0.5, 0.0, 0.0749], ["N", 0.6667, 0.3333, 0.0749], ["N", 0.8333, 0.6667, 0.0749], ["N", 0.8333, 0.1667, 0.0749], ["Ga", 0.0, 0.5, 0.1202], ["Ga", 0.1667, 0.8333, 0.1202], ["Ga", 0.0, 0.0, 0.1202], ["Ga", 0.1667, 0.3333, 0.1202], ["Ga", 0.3333, 0.6667, 0.1202], ["Ga", 0.3333, 0.1667, 0.1202], ["Ga", 0.5, 0.5, 0.1202], ["Ga", 0.6667, 0.8333, 0.1202], ["Ga", 0.5, 0.0, 0.1202], ["Ga", 0.6667, 0.3333, 0.1202], ["Ga", 0.8333, 0.6667, 0.1202], ["Ga", 0.8333, 0.1667, 0.1202], ["N", 0.1667, 0.6667, 0.135], ["N", 0.3333, 1.0, 0.135], ["N", 0.1667, 0.1667, 0.135], ["N", 0.3333, 0.5, 0.135], ["N", 0.5, 0.8333, 0.135], ["N", 0.5, 0.3333, 0.135], ["N", 0.6667, 0.6667, 0.135], ["N", 0.8333, 1.0, 0.135], ["N", 0.6667, 0.1667, 0.135], ["N", 0.8333, 0.5, 0.135], ["N", 0.0, 0.8333, 0.135], ["N", 1.0, 0.3333, 0.135], ["Ga", 0.1667, 0.6667, 0.1803], ["Ga", 0.3333, 1.0, 0.1803], ["Ga", 0.1667, 0.1667, 0.1803], ["Ga", 0.3333, 0.5, 0.1803], ["Ga", 0.5, 0.8333, 0.1803], ["Ga", 0.5, 0.3333, 0.1803], ["Ga", 0.6667, 0.6667, 0.1803], ["Ga", 0.8333, 1.0, 0.1803], ["Ga", 0.6667, 0.1667, 0.1803], ["Ga", 0.8333, 0.5, 0.1803], ["Ga", 0.0, 0.8333, 0.1803], ["Ga", 1.0, 0.3333, 0.1803], ["N", 0.0, 0.5, 0.1951], ["N", 0.1667, 0.8333, 0.1951], ["N", 0.0, 0.0, 0.1951], ["N", 0.1667, 0.3333, 0.1951], ["N", 0.3333, 0.6667, 0.1951], ["N", 0.3333, 0.1667, 0.1951], ["N", 0.5, 0.5, 0.1951], ["N", 0.6667, 0.8333, 0.1951], ["N", 0.5, 0.0, 0.1951], ["N", 0.6667, 0.3333, 0.1951], ["N", 0.8333, 0.6667, 0.1951], ["N", 0.8333, 0.1667, 0.1951], ["Ga", 0.0, 0.5, 0.2404], ["Ga", 0.1667, 0.8333, 0.2404], ["Ga", 0.0, 0.0, 0.2404], ["Ga", 0.1667, 0.3333, 0.2404], ["Ga", 0.3333, 0.6667, 0.2404], ["Ga", 0.3333, 0.1667, 0.2404], ["Ga", 0.5, 0.5, 0.2404], ["Ga", 0.6667, 0.8333, 0.2404], ["Ga", 0.5, 0.0, 0.2404], ["Ga", 0.6667, 0.3333, 0.2404], ["Ga", 0.8333, 0.6667, 0.2404], ["Ga", 0.8333, 0.1667, 0.2404], ["N", 0.1667, 0.6667, 0.2553], ["N", 0.3333, 1.0, 0.2553], ["N", 0.1667, 0.1667, 0.2553], ["N", 0.3333, 0.5, 0.2553], ["N", 0.5, 0.8333, 0.2553], ["N", 0.5, 0.3333, 0.2553], ["N", 0.6667, 0.6667, 0.2553], ["N", 0.8333, 1.0, 0.2553], ["N", 0.6667, 0.1667, 0.2553], ["N", 0.8333, 0.5, 0.2553], ["N", 0.0, 0.8333, 0.2553], ["N", 1.0, 0.3333, 0.2553], ["H", 0.3333, 1.0, 0.2789], ["H", 0.1667, 0.1667, 0.2789], ["H", 0.3333, 0.5, 0.2789], ["H", 0.5, 0.8333, 0.2789], ["H", 0.6667, 0.6667, 0.2789], ["H", 0.6667, 0.1667, 0.2789], ["H", 0.8333, 0.5, 0.2789], ["H", 0.0, 0.8333, 0.2789], ["H", 1.0, 0.3333, 0.2789], ["Ti", 0.6048, 0.7108, 0.7197], ["O", 0.2828, 0.6022, 0.69], ["Ti", 0.3993, 0.7488, 0.7547], ["O", 0.3181, 0.8754, 0.8402], ["O", 0.8963, 0.2654, 0.8394], ["O", 0.5638, 0.612, 0.7973], ["Ti", 0.4837, 0.4552, 0.766], ["O", 0.5587, 0.4862, 0.854], ["O", 0.5028, 0.0285, 0.6894], ["O", 0.6712, 0.0289, 0.8657], ["Ti", 0.1552, 0.3924, 0.7766], ["Ti", 0.6369, 0.8598, 0.8861], ["O", 0.3557, 0.9905, 0.9119], ["O", 0.1588, 0.3034, 0.9564], ["Ta", 0.9868, 0.6739, 0.9267], ["Ta", 0.2671, 0.0107, 0.8315], ["O", 0.7445, 0.8498, 0.6919], ["O", 0.8042, 0.982, 0.9108], ["O", 0.8687, 0.1326, 0.7385], ["Ti", 0.3146, 0.4776, 0.7081], ["O", 0.8533, 0.6882, 0.9572], ["Ti", 0.7252, 0.4869, 0.8654], ["O", 0.0576, 0.2092, 0.7948], ["Ti", 0.642, 0.1986, 0.7076], ["O", 0.3349, 0.127, 0.8651], ["O", 0.5287, 0.8244, 0.7237], ["Ta", 0.996, 0.0057, 0.802], ["O", 0.642, 0.2053, 0.9086], ["O", 0.8472, 0.5962, 0.8363], ["O", 0.6297, 0.7881, 0.845], ["Ti", 0.5595, 0.201, 0.7801], ["O", 0.2384, 0.0401, 0.739], ["O", 0.0992, 0.6542, 0.8156], ["O", 0.5028, 0.5676, 0.688], ["O", 0.082, 0.1661, 0.8997], ["O", 0.0002, 0.4613, 0.695], ["O", 0.3014, 0.831, 0.7464], ["O", 0.9658, 0.0076, 0.9556], ["O", 0.4659, 0.8111, 0.9024], ["O", 0.6436, 0.5646, 0.7372], ["Ti", 0.4857, 0.1282, 0.9347], ["O", 0.1032, 0.8903, 0.8032], ["O", 0.3308, 0.1373, 0.6873], ["O", 0.3592, 0.332, 0.735], ["O", 0.1159, 0.0685, 0.838], ["O", 0.655, 0.2957, 0.9599], ["Ti", 0.3308, 0.3279, 0.9426], ["O", 0.4737, 0.8165, 0.7937], ["O", 0.3326, 0.4034, 0.7932], ["O", 0.8192, 0.0074, 0.805], ["O", 0.632, 0.3337, 0.6883], ["O", 0.4792, 0.9858, 0.9586], ["O", 0.2067, 0.8495, 0.6898], ["Ti", 0.7587, 0.2088, 0.8721], ["Ti", 0.2299, 0.1662, 0.715], ["O", 0.5851, 0.3752, 0.7788], ["O", 0.3602, 0.1809, 0.9575], ["O", 0.8947, 0.2691, 0.9038], ["Ta", 0.2927, 0.712, 0.8185], ["O", 0.4263, 0.587, 0.7434], ["O", 0.1509, 0.8021, 0.956], ["Ti", 0.9593, 0.6915, 0.8039], ["O", 0.7843, 0.3554, 0.7354], ["Ti", 0.8053, 0.8178, 0.9322], ["Ti", 0.9528, 0.1378, 0.929], ["O", 0.011, 0.0008, 0.7576], ["O", 0.8497, 0.2001, 0.9582], ["O", 0.0256, 0.0415, 0.6952], ["O", 0.3272, 0.6902, 0.9583], ["O", 0.2471, 0.5924, 0.7808], ["Ti", 0.8107, 0.3291, 0.9349], ["O", 0.3445, 0.6139, 0.8435], ["O", 0.1397, 0.3773, 0.735], ["O", 0.5162, 0.127, 0.7413], ["O", 0.6937, 0.171, 0.7933], ["O", 0.1546, 0.6923, 0.9057], ["O", 0.683, 0.8075, 0.9603], ["O", 0.681, 0.7279, 0.9011], ["Ti", 0.4266, 0.5002, 0.8333], ["O", 0.2238, 0.3158, 0.685], ["O", 0.9749, 0.3691, 0.7749], ["O", 0.3923, 0.1109, 0.8012], ["Ta", 0.8768, 0.978, 0.7278], ["O", 0.6898, 0.3211, 0.8539], ["O", 0.9033, 0.6291, 0.7639], ["Ti", 0.9393, 0.3351, 0.7251], ["Ti", 0.3284, 0.9651, 0.7171], ["O", 0.47, 0.4768, 0.9595], ["O", 0.9532, 0.4944, 0.9557], ["Ti", 0.6753, 0.799, 0.8064], ["O", 0.8519, 0.6368, 0.6952], ["O", 0.366, 0.3266, 0.903], ["O", 0.2667, 0.3549, 0.8486], ["O", 0.9598, 0.8024, 0.9066], ["O", 0.8326, 0.5058, 0.9042], ["O", 0.804, 0.2015, 0.6908], ["Ta", 0.3227, 0.8082, 0.9278], ["Ti", 0.7933, 0.5398, 0.7305], ["O", 0.8527, 0.8067, 0.8071], ["Ti", 0.8723, 0.2075, 0.8018], ["Ti", 0.2296, 0.2162, 0.8744], ["O", 0.7354, 0.8277, 0.7514]]}, "structure_after_r2scan": {"lattice_angstrom": [[9.567, 5.524, 0.0], [-9.567, 5.524, 0.0], [0.0, 0.0, 43.207]], "sites_fractional": [["Ga", 0.0054, 0.498, 0.653], ["Ga", 0.1725, 0.8357, 0.6491], ["Ga", 0.0061, 0.0052, 0.6516], ["Ga", 0.1751, 0.3312, 0.6459], ["Ga", 0.3319, 0.663, 0.6501], ["Ga", 0.3381, 0.1664, 0.6462], ["Ga", 0.5051, 0.5079, 0.6479], ["Ga", 0.6798, 0.8367, 0.6508], ["Ga", 0.5018, 0.0004, 0.6475], ["Ga", 0.6675, 0.3383, 0.6463], ["Ga", 0.8403, 0.6649, 0.6527], ["Ga", 0.8351, 0.1739, 0.6492], ["N", 0.1664, 0.6649, 0.6354], ["N", 0.3372, 0.9993, 0.6323], ["N", 0.1685, 0.1614, 0.6328], ["N", 0.3374, 0.5029, 0.6326], ["N", 0.5058, 0.831, 0.637], ["N", 0.5007, 0.3391, 0.6334], ["N", 0.6782, 0.6708, 0.635], ["N", 0.8399, 0.0075, 0.6359], ["N", 0.6684, 0.1694, 0.6332], ["N", 0.8416, 0.5015, 0.6354], ["N", 0.0023, 0.8357, 0.637], ["N", 0.0066, 0.3348, 0.6353], ["Ga", 0.166, 0.6657, 0.59], ["Ga", 0.3334, 0.9994, 0.5882], ["Ga", 0.1661, 0.1651, 0.5884], ["Ga", 0.3341, 0.5009, 0.5884], ["Ga", 0.5007, 0.8322, 0.5902], ["Ga", 0.4997, 0.3344, 0.5885], ["Ga", 0.6691, 0.6675, 0.5897], ["Ga", 0.8347, 0.0013, 0.59], ["Ga", 0.6669, 0.1668, 0.5886], ["Ga", 0.8358, 0.5015, 0.5899], ["Ga", 0.9998, 0.8337, 0.5906], ["Ga", 0.0006, 0.3343, 0.5897], ["N", 0.0, 0.5, 0.5745], ["N", 0.1667, 0.8333, 0.5745], ["N", 0.0, 0.0, 0.5745], ["N", 0.1667, 0.3333, 0.5745], ["N", 0.3333, 0.6667, 0.5745], ["N", 0.3333, 0.1667, 0.5745], ["N", 0.5, 0.5, 0.5745], ["N", 0.6667, 0.8333, 0.5745], ["N", 0.5, 0.0, 0.5745], ["N", 0.6667, 0.3333, 0.5745], ["N", 0.8333, 0.6667, 0.5745], ["N", 0.8333, 0.1667, 0.5745], ["Ga", 0.0, 0.5, 0.5292], ["Ga", 0.1667, 0.8333, 0.5292], ["Ga", 0.0, 0.0, 0.5292], ["Ga", 0.1667, 0.3333, 0.5292], ["Ga", 0.3333, 0.6667, 0.5292], ["Ga", 0.3333, 0.1667, 0.5292], ["Ga", 0.5, 0.5, 0.5292], ["Ga", 0.6667, 0.8333, 0.5292], ["Ga", 0.5, 0.0, 0.5292], ["Ga", 0.6667, 0.3333, 0.5292], ["Ga", 0.8333, 0.6667, 0.5292], ["Ga", 0.8333, 0.1667, 0.5292], ["N", 0.1667, 0.6667, 0.5143], ["N", 0.3333, 1.0, 0.5143], ["N", 0.1667, 0.1667, 0.5143], ["N", 0.3333, 0.5, 0.5143], ["N", 0.5, 0.8333, 0.5143], ["N", 0.5, 0.3333, 0.5143], ["N", 0.6667, 0.6667, 0.5143], ["N", 0.8333, 1.0, 0.5143], ["N", 0.6667, 0.1667, 0.5143], ["N", 0.8333, 0.5, 0.5143], ["N", 0.0, 0.8333, 0.5143], ["N", 1.0, 0.3333, 0.5143], ["Ga", 0.1667, 0.6667, 0.4691], ["Ga", 0.3333, 1.0, 0.4691], ["Ga", 0.1667, 0.1667, 0.4691], ["Ga", 0.3333, 0.5, 0.4691], ["Ga", 0.5, 0.8333, 0.4691], ["Ga", 0.5, 0.3333, 0.4691], ["Ga", 0.6667, 0.6667, 0.4691], ["Ga", 0.8333, 1.0, 0.4691], ["Ga", 0.6667, 0.1667, 0.4691], ["Ga", 0.8333, 0.5, 0.4691], ["Ga", 0.0, 0.8333, 0.4691], ["Ga", 1.0, 0.3333, 0.4691], ["N", 0.0, 0.5, 0.4542], ["N", 0.1667, 0.8333, 0.4542], ["N", 0.0, 0.0, 0.4542], ["N", 0.1667, 0.3333, 0.4542], ["N", 0.3333, 0.6667, 0.4542], ["N", 0.3333, 0.1667, 0.4542], ["N", 0.5, 0.5, 0.4542], ["N", 0.6667, 0.8333, 0.4542], ["N", 0.5, 0.0, 0.4542], ["N", 0.6667, 0.3333, 0.4542], ["N", 0.8333, 0.6667, 0.4542], ["N", 0.8333, 0.1667, 0.4542], ["Ga", 0.0, 0.5, 0.4089], ["Ga", 0.1667, 0.8333, 0.4089], ["Ga", 0.0, 0.0, 0.4089], ["Ga", 0.1667, 0.3333, 0.4089], ["Ga", 0.3333, 0.6667, 0.4089], ["Ga", 0.3333, 0.1667, 0.4089], ["Ga", 0.5, 0.5, 0.4089], ["Ga", 0.6667, 0.8333, 0.4089], ["Ga", 0.5, 0.0, 0.4089], ["Ga", 0.6667, 0.3333, 0.4089], ["Ga", 0.8333, 0.6667, 0.4089], ["Ga", 0.8333, 0.1667, 0.4089], ["N", 0.1667, 0.6667, 0.3941], ["N", 0.3333, 1.0, 0.3941], ["N", 0.1667, 0.1667, 0.3941], ["N", 0.3333, 0.5, 0.3941], ["N", 0.5, 0.8333, 0.3941], ["N", 0.5, 0.3333, 0.3941], ["N", 0.6667, 0.6667, 0.3941], ["N", 0.8333, 1.0, 0.3941], ["N", 0.6667, 0.1667, 0.3941], ["N", 0.8333, 0.5, 0.3941], ["N", 0.0, 0.8333, 0.3941], ["N", 1.0, 0.3333, 0.3941], ["H", 0.3333, 1.0, 0.3705], ["H", 0.1667, 0.1667, 0.3705], ["H", 0.3333, 0.5, 0.3705], ["H", 0.5, 0.8333, 0.3705], ["H", 0.6667, 0.6667, 0.3705], ["H", 0.6667, 0.1667, 0.3705], ["H", 0.8333, 0.5, 0.3705], ["H", 0.0, 0.8333, 0.3705], ["H", 1.0, 0.3333, 0.3705], ["Ga", 0.9939, 0.4999, 0.999], ["Ga", 0.1614, 0.8307, 0.9991], ["Ga", 0.9956, 0.0017, 0.9989], ["Ga", 0.1603, 0.3317, 0.0001], ["Ga", 0.3301, 0.6678, 1.0], ["Ga", 0.3305, 0.1629, 0.0028], ["Ga", 0.4919, 0.4958, 0.9997], ["Ga", 0.6648, 0.8309, 0.0006], ["Ga", 0.4956, 0.9981, 0.9995], ["Ga", 0.6617, 0.3311, 0.0011], ["Ga", 0.8299, 0.6669, 0.9996], ["Ga", 0.8299, 0.1669, 0.001], ["N", 0.1606, 0.664, 0.0145], ["N", 0.3281, 0.9949, 0.0152], ["N", 0.163, 0.1654, 0.015], ["N", 0.3271, 0.4998, 0.0146], ["N", 0.4991, 0.8337, 0.0146], ["N", 0.4968, 0.3323, 0.0156], ["N", 0.6607, 0.6604, 0.0147], ["N", 0.8306, 0.0011, 0.0152], ["N", 0.6619, 0.1634, 0.0151], ["N", 0.8286, 0.4998, 0.0148], ["N", 0.9972, 0.8357, 0.0142], ["N", 0.9967, 0.3356, 0.0148], ["Ga", 0.1656, 0.6661, 0.0596], ["Ga", 0.3325, 0.9986, 0.0602], ["Ga", 0.1655, 0.1662, 0.0601], ["Ga", 0.3325, 0.5002, 0.0597], ["Ga", 0.5002, 0.8337, 0.0597], ["Ga", 0.5002, 0.3339, 0.0604], ["Ga", 0.666, 0.6653, 0.0598], ["Ga", 0.8333, 0.0003, 0.06], ["Ga", 0.6659, 0.1658, 0.0601], ["Ga", 0.8331, 0.5004, 0.0598], ["Ga", 0.0001, 0.8342, 0.0595], ["Ga", 0.0, 0.3344, 0.0599], ["N", 0.0, 0.5, 0.0749], ["N", 0.1667, 0.8333, 0.0749], ["N", 0.0, 0.0, 0.0749], ["N", 0.1667, 0.3333, 0.0749], ["N", 0.3333, 0.6667, 0.0749], ["N", 0.3333, 0.1667, 0.0749], ["N", 0.5, 0.5, 0.0749], ["N", 0.6667, 0.8333, 0.0749], ["N", 0.5, 0.0, 0.0749], ["N", 0.6667, 0.3333, 0.0749], ["N", 0.8333, 0.6667, 0.0749], ["N", 0.8333, 0.1667, 0.0749], ["Ga", 0.0, 0.5, 0.1202], ["Ga", 0.1667, 0.8333, 0.1202], ["Ga", 0.0, 0.0, 0.1202], ["Ga", 0.1667, 0.3333, 0.1202], ["Ga", 0.3333, 0.6667, 0.1202], ["Ga", 0.3333, 0.1667, 0.1202], ["Ga", 0.5, 0.5, 0.1202], ["Ga", 0.6667, 0.8333, 0.1202], ["Ga", 0.5, 0.0, 0.1202], ["Ga", 0.6667, 0.3333, 0.1202], ["Ga", 0.8333, 0.6667, 0.1202], ["Ga", 0.8333, 0.1667, 0.1202], ["N", 0.1667, 0.6667, 0.135], ["N", 0.3333, 1.0, 0.135], ["N", 0.1667, 0.1667, 0.135], ["N", 0.3333, 0.5, 0.135], ["N", 0.5, 0.8333, 0.135], ["N", 0.5, 0.3333, 0.135], ["N", 0.6667, 0.6667, 0.135], ["N", 0.8333, 1.0, 0.135], ["N", 0.6667, 0.1667, 0.135], ["N", 0.8333, 0.5, 0.135], ["N", 0.0, 0.8333, 0.135], ["N", 1.0, 0.3333, 0.135], ["Ga", 0.1667, 0.6667, 0.1803], ["Ga", 0.3333, 1.0, 0.1803], ["Ga", 0.1667, 0.1667, 0.1803], ["Ga", 0.3333, 0.5, 0.1803], ["Ga", 0.5, 0.8333, 0.1803], ["Ga", 0.5, 0.3333, 0.1803], ["Ga", 0.6667, 0.6667, 0.1803], ["Ga", 0.8333, 1.0, 0.1803], ["Ga", 0.6667, 0.1667, 0.1803], ["Ga", 0.8333, 0.5, 0.1803], ["Ga", 0.0, 0.8333, 0.1803], ["Ga", 1.0, 0.3333, 0.1803], ["N", 0.0, 0.5, 0.1951], ["N", 0.1667, 0.8333, 0.1951], ["N", 0.0, 0.0, 0.1951], ["N", 0.1667, 0.3333, 0.1951], ["N", 0.3333, 0.6667, 0.1951], ["N", 0.3333, 0.1667, 0.1951], ["N", 0.5, 0.5, 0.1951], ["N", 0.6667, 0.8333, 0.1951], ["N", 0.5, 0.0, 0.1951], ["N", 0.6667, 0.3333, 0.1951], ["N", 0.8333, 0.6667, 0.1951], ["N", 0.8333, 0.1667, 0.1951], ["Ga", 0.0, 0.5, 0.2404], ["Ga", 0.1667, 0.8333, 0.2404], ["Ga", 0.0, 0.0, 0.2404], ["Ga", 0.1667, 0.3333, 0.2404], ["Ga", 0.3333, 0.6667, 0.2404], ["Ga", 0.3333, 0.1667, 0.2404], ["Ga", 0.5, 0.5, 0.2404], ["Ga", 0.6667, 0.8333, 0.2404], ["Ga", 0.5, 0.0, 0.2404], ["Ga", 0.6667, 0.3333, 0.2404], ["Ga", 0.8333, 0.6667, 0.2404], ["Ga", 0.8333, 0.1667, 0.2404], ["N", 0.1667, 0.6667, 0.2553], ["N", 0.3333, 1.0, 0.2553], ["N", 0.1667, 0.1667, 0.2553], ["N", 0.3333, 0.5, 0.2553], ["N", 0.5, 0.8333, 0.2553], ["N", 0.5, 0.3333, 0.2553], ["N", 0.6667, 0.6667, 0.2553], ["N", 0.8333, 1.0, 0.2553], ["N", 0.6667, 0.1667, 0.2553], ["N", 0.8333, 0.5, 0.2553], ["N", 0.0, 0.8333, 0.2553], ["N", 1.0, 0.3333, 0.2553], ["H", 0.3333, 1.0, 0.2789], ["H", 0.1667, 0.1667, 0.2789], ["H", 0.3333, 0.5, 0.2789], ["H", 0.5, 0.8333, 0.2789], ["H", 0.6667, 0.6667, 0.2789], ["H", 0.6667, 0.1667, 0.2789], ["H", 0.8333, 0.5, 0.2789], ["H", 0.0, 0.8333, 0.2789], ["H", 1.0, 0.3333, 0.2789], ["Ti", 0.6157, 0.7057, 0.7207], ["O", 0.2915, 0.6052, 0.691], ["Ti", 0.4087, 0.7505, 0.7545], ["O", 0.3268, 0.8732, 0.8416], ["O", 0.9092, 0.2744, 0.8397], ["O", 0.5759, 0.6146, 0.7984], ["Ti", 0.4858, 0.4521, 0.7685], ["O", 0.5831, 0.5043, 0.8564], ["O", 0.5082, 0.0278, 0.6895], ["O", 0.6854, 0.0359, 0.8647], ["Ti", 0.1627, 0.3956, 0.7774], ["Ti", 0.65, 0.8698, 0.8871], ["O", 0.3546, 0.9985, 0.9087], ["O", 0.1419, 0.2947, 0.9576], ["Ta", 0.996, 0.6788, 0.9271], ["Ta", 0.2808, 0.0076, 0.8292], ["O", 0.7483, 0.8483, 0.6923], ["O", 0.8286, 0.9947, 0.9096], ["O", 0.8712, 0.1333, 0.7403], ["Ti", 0.3211, 0.4788, 0.7089], ["O", 0.8581, 0.6925, 0.9572], ["Ti", 0.7428, 0.4912, 0.8658], ["O", 0.0689, 0.2134, 0.7967], ["Ti", 0.6487, 0.1989, 0.7073], ["O", 0.3777, 0.1489, 0.8566], ["O", 0.5405, 0.8225, 0.7245], ["Ta", 0.0078, 0.0106, 0.8037], ["O", 0.6485, 0.2092, 0.9081], ["O", 0.862, 0.5989, 0.8356], ["O", 0.6251, 0.7807, 0.8456], ["Ti", 0.5686, 0.2, 0.7797], ["O", 0.2398, 0.0374, 0.7389], ["O", 0.1104, 0.6619, 0.8136], ["O", 0.5076, 0.5614, 0.6889], ["O", 0.1359, 0.1943, 0.9059], ["O", 0.0017, 0.4638, 0.6959], ["O", 0.3155, 0.8377, 0.7461], ["O", 0.9709, 0.0108, 0.9561], ["O", 0.4826, 0.8285, 0.9042], ["O", 0.6469, 0.5549, 0.7388], ["Ti", 0.4754, 0.1478, 0.929], ["O", 0.1095, 0.8965, 0.8024], ["O", 0.3386, 0.1413, 0.6883], ["O", 0.3568, 0.328, 0.7378], ["O", 0.1322, 0.0702, 0.8403], ["O", 0.6552, 0.3026, 0.9589], ["Ti", 0.3073, 0.2991, 0.9406], ["O", 0.4825, 0.8166, 0.7938], ["O", 0.3417, 0.4112, 0.7968], ["O", 0.8292, 0.0102, 0.807], ["O", 0.6421, 0.3367, 0.6885], ["O", 0.466, 0.9967, 0.957], ["O", 0.2095, 0.8498, 0.6901], ["Ti", 0.7695, 0.2141, 0.8726], ["Ti", 0.2336, 0.1667, 0.716], ["O", 0.5799, 0.3681, 0.783], ["O", 0.3372, 0.1664, 0.9598], ["O", 0.9049, 0.2708, 0.9045], ["Ta", 0.3024, 0.7142, 0.8183], ["O", 0.4356, 0.5859, 0.744], ["O", 0.1546, 0.8071, 0.9566], ["Ti", 0.9677, 0.6947, 0.8031], ["O", 0.7882, 0.3536, 0.7367], ["Ti", 0.8183, 0.8282, 0.9329], ["Ti", 0.9714, 0.1525, 0.9302], ["O", 0.016, 0.0081, 0.7587], ["O", 0.8489, 0.1977, 0.9583], ["O", 0.0288, 0.0423, 0.6957], ["O", 0.3354, 0.7005, 0.9585], ["O", 0.2558, 0.5945, 0.7801], ["Ti", 0.8115, 0.328, 0.9358], ["O", 0.342, 0.6102, 0.844], ["O", 0.1444, 0.3789, 0.7355], ["O", 0.5237, 0.1328, 0.7403], ["O", 0.7015, 0.1706, 0.7938], ["O", 0.1645, 0.7019, 0.9067], ["O", 0.6912, 0.8168, 0.9599], ["O", 0.69, 0.7388, 0.9017], ["Ti", 0.4513, 0.5184, 0.836], ["O", 0.2293, 0.3171, 0.6857], ["O", 0.9837, 0.3713, 0.7758], ["O", 0.3961, 0.0842, 0.796], ["Ta", 0.8825, 0.9809, 0.7285], ["O", 0.7011, 0.3249, 0.8535], ["O", 0.9092, 0.6294, 0.7632], ["Ti", 0.9455, 0.3363, 0.726], ["Ti", 0.3336, 0.9675, 0.7167], ["O", 0.4376, 0.4512, 0.9588], ["O", 0.9551, 0.4948, 0.956], ["Ti", 0.6849, 0.8025, 0.8077], ["O", 0.8514, 0.6404, 0.6951], ["O", 0.4027, 0.2726, 0.9071], ["O", 0.3054, 0.3676, 0.8561], ["O", 0.9678, 0.8069, 0.9071], ["O", 0.8431, 0.5083, 0.904], ["O", 0.8122, 0.2011, 0.6913], ["Ta", 0.3345, 0.8222, 0.9288], ["Ti", 0.8, 0.5387, 0.7301], ["O", 0.8621, 0.8112, 0.8087], ["Ti", 0.8805, 0.2093, 0.8028], ["Ti", 0.2628, 0.213, 0.875], ["O", 0.7471, 0.8239, 0.7516]]}, "definitions": "The barrier for holes is the channel's valence edge less the insulator's, and that for electrons is the insulator's conduction edge less the channel's. By our own rule, the glass's valence edge passes over one filled level for every 20 anions, which in oxides usually puts it 0.2 to 0.7 eV under the highest, and with nitrogen can put it further. Its conduction edge passes over up to as many empty levels that are spread over fewer than ten atoms.", "run_times": ["r²SCAN and HSE06 on the channel's crystal (4 atoms): 11 s on 16 vCPUs (Intel Xeon).", "melt, quench and vibrations of the glass with PET-MAD, 6 runs (93 atoms): 1,829 to 2,070 s each on 4 vCPUs (AMD EPYC).", "r²SCAN relaxation of the glass in the DFT code, 6 runs (93 atoms): 192 to 493 s each on 16 vCPUs (AMD EPYC, Intel Xeon).", "levels of the glass in the DFT code, once with HSE06 and twice with dielectric-dependent PBE0, 6 runs (93 atoms): 245 to 669 s each on 16 vCPUs (AMD EPYC, Intel Xeon).", "melt and quench of the insulator on the channel with PET-MAD, 10 runs (270 atoms): 839 to 1,873 s each on 16 vCPUs (AMD EPYC, Intel Xeon).", "r²SCAN relaxation of the stack in the DFT code, 10 runs (360 atoms): 321 to 959 s each on 16 vCPUs (AMD EPYC, Intel Xeon)."]}